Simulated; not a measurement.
{"formula": "ScRuPtIn", "space_group": "F-43m", "property": "band gap", "method": {"name": "HSE06, without phonons or spin–orbit coupling, but for the values that name the coupling", "program": "dft", "known_error": "In our tests HSE06 closed several narrow gaps, of up to 0.3 eV, and an optical one of 0.75 eV. A zero can also be false where the real crystal has a lower symmetry."}, "structure": {"cell": {"a": 6.441}, "sites": [["Sc", "4a", 0, 0, 0], ["Ru", "4c", 0.25, 0.25, 0.25], ["Pt", "4d", 0.75, 0.75, 0.75], ["In", "4b", 0.5, 0.5, 0.5]], "relaxed_in": "r²SCAN", "starting_structure": "a calculated one from the Alexandria database"}, "values": {"band_gap_eV": 0.0, "band_gap_with_spin_orbit_eV": 0.0}, "ground_state": {"method": "r²SCAN", "program": "dft", "energy_above_hull_meV_per_atom": 17, "band_gap_eV": 0.0, "band_gap_with_spin_orbit_eV": 0.0, "magnetic_order": "none"}, "notes_on_the_results": {"notes": ["When HSE06 is made self-consistent with spin–orbit coupling, there is still no gap."]}, "run_times": {"this_property": ["HSE06 single point with band energies (4 atoms, 6×6×6 k-mesh, bands at 4 k-points): 11 s on 16 vCPUs (AMD EPYC).", "r²SCAN+SOC single point with band energies (4 atoms, 432 k-points, with a search for the band edges over many further k-points): 17 s on 4 vCPUs (AMD EPYC).", "HSE06+SOC single point with band energies (4 atoms, 6×6×6 k-mesh, bands at 3 k-points): 77 s on 16 vCPUs (AMD EPYC).", "Together these used 25 vCPU-minutes."]}}